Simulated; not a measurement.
{"formula": "Zn2V2O7", "space_group": "C2/c", "property": "phonon spectrum", "method": {"name": "harmonic phonons by finite displacements in r²SCAN", "program": "The DFT code for the forces and phonopy 4.13 for the interpolation, with our own scripts for the force constants and sums", "known_error": "In our tests of r²SCAN on insulators without moments, the highest optical frequency at Γ, without any longitudinal shift, was typically 1.3% from the measured one (91 crystals) and the entropy at 298 K 1.2% (62), with nine in ten within about 6 and 4%, but one soft polar mode was 30% too low."}, "notes": ["The force constants are from frozen waves at 6 distinct wavevectors, on a superlattice that is at least 11 Å across.", "The LO–TO splitting is from Born charges and ε∞ found by perturbation theory with r²SCAN.", "The optical frequencies at Γ are without the shift of the longitudinal modes.", "The sums over the modes are given whether or not the crystal survives to each temperature, and leave out anharmonicity and thermal expansion.", "An instability between the calculated wavevectors could be missed, as could a weak one to a uniform strain.", "The Debye temperature is that of a Debye spectrum with the same mean frequency, and can lie far from the usual one, which rests on the sound waves.", "The dispersion's lines are in the reciprocal axes of the conventional cell, and run from Γ up to the wave that doubles the primitive cell. A point with * is interpolated, which is least sure for the lowest branches, and can make a real mode imaginary. At ζ = 0 the longitudinal modes have their shift for that direction.", "Wavevectors q are in the reciprocal axes of the conventional cell. After ≡ comes the shortest equivalent one.", "The remaining notes are on the crystal's structure and ground state.", "In our tests on thirteen oxides of pentavalent V, the gap in r²SCAN was from 13% narrower than the measured one to 30% wider, and more often wider."], "values": {"has_imaginary_modes": false, "highest_frequency_cm-1": 997, "optical_frequencies_at_gamma_cm-1": [73, 74, 79, 98, 102, 103, 105, 120, 121, 125, 132, 152, 154, 162, 173, 178, 180, 190, 204, 214, 219, 247, 247, 250, 258, 259, 286, 296, 298, 309, 311, 320, 337, 347, 359, 361, 364, 371, 372, 380, 383, 385, 410, 434, 451, 452, 472, 526, 534, 685, 738, 739, 777, 820, 822, 853, 863, 871, 924, 928, 933, 946, 980], "highest_longitudinal_frequency_at_gamma_cm-1": 997, "frequencies_at_zone_boundary_cm-1": {"q = (0, 0, 1/2)": [48, 48, 58, 58, 77, 77, 94, 94, 102, 102, 120, 120, 134, 134, 146, 146, 161, 161, 187, 187, 194, 194, 236, 236, 248, 248, 265, 265, 271, 271, 292, 292, 309, 309, 332, 332, 358, 358, 366, 366, 368, 368, 382, 382, 399, 399, 436, 436, 466, 466, 530, 530, 699, 699, 791, 791, 835, 835, 863, 863, 918, 918, 931, 931, 978, 978], "q = (1, 0, 0)": [56, 61, 78, 87, 96, 99, 101, 106, 113, 119, 121, 124, 138, 142, 149, 160, 163, 164, 173, 180, 191, 200, 202, 214, 231, 244, 252, 258, 280, 283, 302, 311, 313, 314, 318, 329, 345, 358, 363, 366, 367, 375, 380, 391, 394, 399, 431, 435, 446, 449, 538, 541, 717, 721, 779, 793, 796, 846, 868, 885, 899, 902, 928, 948, 959, 980], "q = (1/2, 1/2, 0)": [58, 68, 72, 83, 89, 91, 97, 107, 108, 118, 118, 124, 136, 138, 143, 147, 157, 163, 170, 186, 198, 203, 226, 227, 237, 245, 254, 263, 272, 276, 290, 296, 313, 321, 324, 326, 336, 340, 351, 363, 364, 371, 382, 401, 409, 410, 428, 440, 459, 470, 523, 524, 731, 745, 756, 805, 807, 856, 870, 871, 886, 908, 936, 945, 961, 990], "q = (1/2, 1/2, 1/2)": [60, 63, 77, 79, 82, 97, 98, 103, 106, 112, 120, 121, 130, 142, 155, 156, 160, 171, 176, 189, 198, 213, 219, 233, 234, 235, 248, 253, 260, 273, 302, 305, 312, 313, 328, 330, 338, 341, 355, 360, 365, 371, 380, 388, 398, 416, 438, 446, 452, 467, 521, 525, 721, 740, 768, 826, 835, 840, 853, 877, 878, 909, 935, 945, 958, 992], "q = (1, 0, 1/2) ≡ (0, 1, 1/2)": [70, 70, 74, 74, 84, 84, 114, 114, 120, 120, 129, 129, 138, 138, 154, 154, 162, 162, 176, 176, 189, 189, 235, 235, 237, 237, 248, 248, 256, 256, 310, 310, 318, 318, 331, 331, 350, 350, 362, 362, 368, 368, 372, 372, 418, 418, 431, 431, 440, 440, 540, 540, 730, 730, 762, 762, 845, 845, 870, 870, 902, 902, 934, 934, 972, 972]}, "dispersion_cm-1": {"(ζ, 0, 0)": {"ζ = 0": [0, 0, 0, 73, 74, 79, 98, 102, 103, 105, 120, 121, 125, 132, 154, 160, 162, 173, 178, 180, 195, 204, 214, 219, 247, 247, 251, 259, 262, 286, 296, 298, 309, 313, 322, 337, 347, 359, 364, 371, 372, 372, 380, 383, 385, 411, 434, 451, 452, 472, 526, 534, 738, 739, 757, 820, 822, 840, 863, 871, 912, 924, 928, 933, 968, 980], "ζ = 1/2*": [46, 58, 66, 66, 82, 94, 101, 102, 110, 114, 119, 127, 129, 137, 147, 150, 156, 167, 181, 182, 188, 195, 221, 225, 235, 235, 249, 249, 260, 283, 295, 314, 319, 325, 327, 337, 343, 348, 358, 358, 372, 373, 381, 393, 411, 411, 415, 434, 459, 473, 523, 525, 731, 744, 754, 797, 842, 852, 880, 881, 889, 903, 934, 937, 967, 972], "ζ = 1": [56, 61, 78, 87, 96, 99, 101, 106, 113, 119, 121, 124, 138, 142, 149, 160, 163, 164, 173, 180, 191, 200, 202, 214, 231, 244, 252, 258, 280, 283, 302, 311, 313, 314, 318, 329, 345, 358, 363, 366, 367, 375, 380, 391, 394, 399, 431, 435, 446, 449, 538, 541, 717, 721, 779, 793, 796, 846, 868, 885, 899, 902, 928, 948, 959, 980]}, "(0, ζ, 0)": {"ζ = 0": [0, 0, 0, 74, 74, 79, 98, 102, 103, 105, 120, 121, 125, 132, 152, 154, 170, 173, 178, 187, 190, 209, 214, 219, 247, 247, 250, 258, 259, 286, 296, 309, 311, 320, 322, 337, 348, 359, 361, 364, 371, 372, 383, 383, 385, 410, 434, 451, 452, 478, 526, 534, 685, 739, 755, 777, 820, 853, 863, 870, 871, 924, 928, 946, 980, 997], "ζ = 1/2*": [39, 49, 58, 66, 81, 98, 102, 112, 118, 121, 128, 130, 138, 140, 140, 144, 145, 168, 178, 183, 198, 206, 228, 235, 238, 245, 255, 261, 268, 276, 281, 304, 315, 320, 321, 328, 332, 358, 359, 365, 371, 372, 379, 382, 384, 422, 435, 437, 455, 465, 533, 536, 695, 745, 762, 784, 808, 833, 866, 874, 900, 913, 935, 941, 968, 990], "ζ = 1": [56, 61, 78, 87, 96, 99, 101, 106, 113, 119, 121, 124, 138, 142, 149, 160, 163, 164, 173, 180, 191, 200, 202, 214, 231, 244, 252, 258, 280, 283, 302, 311, 313, 314, 318, 329, 345, 358, 363, 366, 367, 375, 380, 391, 394, 399, 431, 435, 446, 449, 538, 541, 717, 721, 779, 793, 796, 846, 868, 885, 899, 902, 928, 948, 959, 980]}, "(0, 0, ζ)": {"ζ = 0": [0, 0, 0, 73, 74, 79, 98, 102, 103, 105, 121, 121, 125, 132, 152, 154, 162, 173, 178, 180, 204, 209, 214, 219, 247, 247, 253, 259, 286, 295, 296, 298, 309, 311, 329, 337, 347, 359, 362, 364, 371, 372, 380, 383, 385, 410, 434, 451, 452, 472, 526, 534, 685, 738, 739, 820, 822, 839, 863, 871, 913, 924, 928, 933, 977, 980], "ζ = 1/4*": [24, 30, 51, 69, 73, 75, 93, 98, 104, 106, 117, 121, 132, 136, 150, 151, 155, 176, 180, 183, 195, 204, 220, 228, 246, 255, 258, 260, 277, 283, 296, 297, 309, 311, 331, 332, 356, 357, 362, 366, 370, 371, 379, 384, 391, 406, 434, 443, 459, 470, 527, 533, 689, 716, 766, 811, 826, 841, 861, 868, 915, 922, 929, 933, 977, 979], "ζ = 1/2": [48, 48, 58, 58, 77, 77, 94, 94, 102, 102, 120, 120, 134, 134, 146, 146, 161, 161, 187, 187, 194, 194, 236, 236, 248, 248, 265, 265, 271, 271, 292, 292, 309, 309, 332, 332, 358, 358, 366, 366, 368, 368, 382, 382, 399, 399, 436, 436, 466, 466, 530, 530, 699, 699, 791, 791, 835, 835, 863, 863, 918, 918, 931, 931, 978, 978]}}, "density_of_states": {"bin_width_cm-1": 50, "percent_of_modes": [1, 9, 13, 9, 8, 7, 10, 10, 6, 3, 3, 0, 0, 0, 3, 3, 3, 5, 5, 3]}, "mean_frequency_cm-1": 383, "mean_frequency_by_element_cm-1": {"Zn": 176, "V": 414, "O": 433}, "debye_temperature_of_the_mean_frequency_K": 734, "widest_gap_cm-1": 144, "branch_groups": [{"branches": 50, "range_cm-1": [0, 478], "kinetic_energy_percent": {"O": 61, "Zn": 24, "V": 15}}, {"branches": 2, "range_cm-1": [521, 541], "kinetic_energy_percent": {"V": 55, "O": 44}}, {"branches": 14, "range_cm-1": [685, 997], "kinetic_energy_percent": {"O": 77, "V": 23}}], "zero_point_energy_meV_per_atom": 71.1, "vibrational_free_energy_meV_per_atom": {"50 K": 71, "100 K": 69, "200 K": 58, "298 K": 41, "600 K": -49, "1000 K": -223}, "vibrational_entropy_J_per_K_mol_atoms": {"50 K": 1.8, "100 K": 5.9, "200 K": 14.1, "298 K": 20.8, "600 K": 35.4, "1000 K": 47.4}, "isochoric_heat_capacity_J_per_K_mol_atoms": {"50 K": 3.6, "100 K": 8.6, "200 K": 15.1, "298 K": 18.5, "600 K": 22.7, "1000 K": 24.0}, "isochoric_specific_heat_at_298_K_J_per_g_K": 0.591, "mean_on_site_force_constant_N_per_m": {"Zn": 154, "V": 770, "O": 250}, "rms_displacement_along_one_axis_at_298_K_Å": {"Zn": 0.095, "V": 0.089, "O": 0.122}, "rms_displacement_along_one_axis_at_0_K_Å": {"Zn": 0.044, "V": 0.041, "O": 0.065}, "rms_displacement_by_axis_at_298_K_Å": {"Zn": {"a": 0.106, "b": 0.085, "c": 0.09}, "V": {"a": 0.094, "b": 0.094, "c": 0.078}, "O": {"a": 0.13, "b": 0.118, "c": 0.113}}}, "structure": {"cell": {"a": 7.47, "b": 8.262, "c": 10.1, "beta": 111.62}, "sites": [["Zn", "8f", 0.1773, 0.0744, 0.4791], ["V", "8f", 0.2436, 0.255, 0.7936], ["O", "4e", 0, 0.6879, 0.25], ["O", "8f", 0.1108, 0.096, 0.105], ["O", "8f", 0.2156, 0.2703, 0.3618], ["O", "8f", 0.2169, 0.4163, 0.1143]], "relaxed_in": "r²SCAN", "starting_structure": "a calculated one from the Materials Project"}, "ground_state": {"method": "r²SCAN", "program": "dft", "energy_above_hull_meV_per_atom": 0, "magnetic_order": "none"}, "notes_on_the_results": {"notes": ["The zone's boundary is listed only where a wave doubles the cell. The softest mode there has 35% of its kinetic energy on Zn, 34% on O and 32% on V, and moves the atoms mostly along a."]}, "run_times": {"this_property": ["r²SCAN single point (22 atoms, 64 k-points): 15 s on 4 vCPUs (AMD EPYC).", "r²SCAN single point, 151 runs: from 7 s (22 atoms, 64 k-points) to 30 s (44 atoms, 32 k-points) on 16 vCPUs (AMD EPYC), summing to 46 min.", "r²SCAN DFPT permittivity and Born charges with their ground state (22 atoms, 48 k-points, further k-points of its own for the field's response): 16 s on 16 vCPUs (AMD EPYC).", "phonopy, phonon spectrum and thermal properties from given force constants (22 atoms): 17 s on 4 vCPUs (Intel Xeon).", "phonopy, phonon density of states from given force constants (22 atoms): 3 s on 4 vCPUs (AMD EPYC).", "phonopy, phonon dispersion from given force constants (22 atoms): 2 s on 4 vCPUs (AMD EPYC).", "Together these used 12 vCPU-hours."]}}